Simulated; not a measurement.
{"formula": "LiCo5S8", "space_group": "F-43m", "property": "electric field gradients and quadrupole couplings", "method": {"name": "r²SCAN", "program": "dft", "known_error": "In our tests on 74 crystals, none a known magnet or with a U, 83 quadrupole couplings lay typically 10% from the measured ones, but small ones can be far off, and in four salts with nearly degenerate d orbitals Fe's Mössbauer splittings were mostly 1.6 to 3 times too large."}, "notes": ["The gradients are for atoms at rest. Vzz is the tensor's principal value of largest size. A coupling is the size of eQVzz/h, for the isotope's tabulated quadrupole moment Q (Stone, IAEA, INDC(NDS)-0833, 2021). A site's number counts its element's sites in the structure's order.", "The gradients are those of the magnetic state, whose order, uneven filling of the orbitals or slight distortion can give a site a gradient or an asymmetry that the structure's symmetry forbids. Where it makes a site's atoms differ, the largest is given. An NQR line leaves out the hyperfine field of that order, which would split it.", "The remaining notes are on the crystal's structure and ground state.", "Without a U, r²SCAN can turn an insulating sulfide or selenide with moments into a metal, as r²SCAN did GaV₄S₈ in our tests, though most such metals had no gap in HSE06 either.", "r²SCAN can give a metal moments that are too large, or that the real one lacks, and can choose the wrong order."], "caution": "Some of these results are doubtful; see the notes after them.", "structure": {"cell": {"a": 9.505}, "sites": [["Li", "4a", 0, 0, 0], ["Co", "4c", 0.25, 0.25, 0.25], ["Co", "16e", 0.627, 0.627, 0.627], ["S", "16e", 0.3861, 0.3861, 0.3861], ["S", "16e", 0.8597, 0.8597, 0.8597]], "relaxed_in": "r²SCAN", "starting_structure": "a calculated one from the Alexandria database"}, "values": {"sites": {"Li": {"Vzz_1e21_V_per_m2": 0.0}, "Co1": {"Vzz_1e21_V_per_m2": 0.0}, "Co2": {"Vzz_1e21_V_per_m2": -1.81, "asymmetry": 0.0, "Vzz_axis": "along ⟨111⟩", "isotope": "59Co", "quadrupole_coupling_size_MHz": 18.4, "highest_NQR_line_MHz": 3.93}, "S1": {"Vzz_1e21_V_per_m2": 1.35, "asymmetry": 0.0, "isotope": "33S", "quadrupole_coupling_size_MHz": 2.26, "highest_NQR_line_MHz": 1.13}, "S2": {"Vzz_1e21_V_per_m2": -3.92, "asymmetry": 0.0, "isotope": "33S", "quadrupole_coupling_size_MHz": 6.57, "highest_NQR_line_MHz": 3.29}}}, "ground_state": {"method": "r²SCAN", "program": "dft", "energy_above_hull_meV_per_atom": 25, "magnetic_order": "ferromagnetic"}, "notes_on_the_results": {"notes": ["By Löwdin's projections, Co2's d orbitals hold 7.75 electrons, and dxy + dx²−y² − (dxz + dyz)/2 − dz² is −0.01, with z along the axis of Vzz. These counts move charge from anions to cations, so they compare only between sites with like neighbours, and to about 0.03 electron. A positive imbalance makes Vzz more positive, but uneven p orbitals, which aren't counted, often outweigh it.", "At S1 and S2, a coarser mesh of k-points may change the gradient by up to a quarter, or by 0.04 × 10²¹ V/m² where it is small.", "The remaining notes are on the crystal's structure and ground state.", "The Co ions lie on a symmetry axis and, by a rough count from the net moment, may have their d level partly filled. Uniform strains that split it led to no clearly lower state, but no run started from a Jahn–Teller distortion that alternates from ion to ion. So r²SCAN could have missed a gap that needs such a distortion, or an order of the orbitals or charges.", "The ground state's Fermi level lies about 0.3 eV below a gap of about 0.4 eV, with 1 hole between them for every 14 atoms."]}, "run_times": {"this_property": ["r²SCAN single point with electric field gradients (14 atoms, 1,024 k-points, spin-polarised): 27 s on 16 vCPUs (AMD EPYC).", "r²SCAN single point with electric field gradients (14 atoms, 432 k-points, spin-polarised): 1.9 min on 4 vCPUs (Intel Xeon).", "r²SCAN single point (14 atoms, 8×8×8 k-mesh, spin-polarised): 31 s on 16 vCPUs (Intel Xeon).", "Together these used 23 vCPU-minutes."]}}